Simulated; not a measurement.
{"formula": "Ba2RuRhGa6", "space_group": "Immm", "property": "Bader charges", "method": {"name": "r²SCAN, with Bader's analysis of the density", "program": "our DFT code", "known_error": "In our tests on over 100 crystals, our DFT code's and VASP's mean charges of an element differed by 0.01 e in the median, and by about 0.3 e at most, in perchlorates, where our DFT code's match a calculation with all the electrons."}, "notes": ["A Bader charge is not an oxidation state: in a salt it's usually smaller, and in an alloy it also counts how the atoms share the space.", "Our own script averages the atoms' charges, and gives any maximum of the density on a bond between two like atoms of a non-metal or metalloid to those atoms.", "Electrons between the atoms, as in an electride, count as an atom's unless the density has a maximum there."], "structure": {"cell": {"a": 6.834, "b": 6.838, "c": 9.604}, "sites": [["Ba", "4i", 0, 0, 0.2836], ["Ru", "2b", 0, 0.5, 0.5], ["Rh", "2d", 0.5, 0, 0.5], ["Ga", "4j", 0.5, 0, 0.2498], ["Ga", "8n", 0.2146, 0.214, 0]], "relaxed_in": "r²SCAN", "starting_structure": "a calculated one from the Alexandria database"}, "values": {"mean_charges_e": {"Ba": 1.12, "Ru": -1.01, "Rh": -1.14, "Ga": -0.01}, "mean_basin_volumes_Å3": {"Ba": 27.3, "Ru": 21.9, "Rh": 22.1, "Ga": 20.9}}, "ground_state": {"method": "r²SCAN", "program": "our DFT code", "energy_above_hull_meV_per_atom": 35, "magnetic_order": "none"}, "run_times": {"this_property": ["Our DFT code, r²SCAN single point with Bader charges (10 atoms, 384 k-points): 46 s on 4 vCPUs (AMD EPYC)."]}}